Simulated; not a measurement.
{"formula": "HfZrCoRh", "space_group": "F-43m", "property": "Bader charges", "method": {"name": "r²SCAN, with Bader's analysis of the density", "program": "our DFT code", "known_error": "In our tests on over 100 crystals, our DFT code's and VASP's mean charges of an element differed by 0.01 e in the median, and by about 0.3 e at most, in perchlorates, where our DFT code's match a calculation with all the electrons."}, "notes": ["A Bader charge is not an oxidation state: in a salt it's usually smaller, and in an alloy it also counts how the atoms share the space.", "Our own script averages the atoms' charges, and gives any maximum of the density on a bond between two like atoms of a non-metal or metalloid to those atoms.", "Electrons between the atoms, as in an electride, count as an atom's unless the density has a maximum there.", "The values leave out spin–orbit coupling.", "The remaining notes are on the crystal's structure and ground state.", "r²SCAN puts the magnetic metals Cr, Fe and Co too low in energy beside many of their compounds, so one that has been made can seem unstable, most of all where that element is among its competing phases.", "r²SCAN can give a metal moments that are too large, or that the real one lacks, and can choose the wrong order."], "caution": "The crystal's structure or ground state is in some doubt; see the notes after the results.", "values": {"mean_charges_e": {"Hf": 1.47, "Zr": 1.5, "Co": -1.01, "Rh": -1.97}, "mean_basin_volumes_Å3": {"Hf": 14.1, "Zr": 13.7, "Co": 17.2, "Rh": 23.0}}, "structure": {"cell": {"a": 6.475}, "sites": [["Hf", "4a", 0, 0, 0], ["Zr", "4b", 0.5, 0.5, 0.5], ["Co", "4c", 0.25, 0.25, 0.25], ["Rh", "4d", 0.75, 0.75, 0.75]], "relaxed_in": "r²SCAN", "starting_structure": "a calculated one from the Alexandria database"}, "ground_state": {"method": "r²SCAN", "program": "our DFT code", "energy_above_hull_meV_per_atom": 70, "magnetic_order": "ferromagnetic", "kind_of_order_is_decided_in_this_method": false}, "notes_on_the_results": {"notes": ["The remaining notes are on the crystal's structure and ground state.", "The magnetic order is undecided, since the lowest states are too close to rank with confidence.", "A non-collinear magnetic order, of which none was calculated, is likely to be lower."]}, "run_times": {"this_property": ["Our DFT code, r²SCAN single point with Bader charges (4 atoms, 3,456 k-points, spin-polarised): 1.9 min on 4 vCPUs (Intel Xeon)."]}}